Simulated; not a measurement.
{"formula": "MnPSe3", "space_group": "R-3", "property": "relaxed structure and formation energy", "method": {"name": "r²SCAN+rVV10", "program": "dft", "known_error": "On layered crystals in our tests, it missed measured formation enthalpies by 0.08 eV per atom and volumes by 1.9% on average. Its competing phases and elements may have used one too. Put on one zero, their energies agreed within 0.13 meV per atom in nine of ten, but about one magnetic run in fifty ended in another state."}, "notes": ["A learned potential took the relaxation's first steps, and DFT finished it. No distortion of lower symmetry was looked for, except any that an order of spins or orbitals brings, so the crystal may be unstable against one.", "The hull is built from a list of measured and predicted phases of these elements, in the same method. Most of those were relaxed by a learned potential and then loosely by DFT, which in a few left the potential's cell as it was.", "In our tests the cohesive energies of 22 transition metals missed by 0.4 eV per atom on average, and a compound carries its elements' errors in proportion.", "Without a U, the gap in r²SCAN+rVV10 of a compound with moments on an open d shell can be several times too narrow.", "r²SCAN+rVV10 can choose the wrong magnetic order, or give one to a crystal that really has none."], "values": {"formation_energy_eV_per_atom": -0.505, "energy_above_hull_meV_per_atom": 0, "cohesive_energy_eV_per_atom": 3.53, "band_gap_eV": 1.58, "gap_is_direct": false, "least_direct_gap_eV": 1.65, "density_g_per_cm3": 4.58, "volume_Å3_per_atom": 23.39, "magnetic_order": "antiferromagnetic", "kind_of_order_is_decided_in_this_method": true, "net_moment_μB_per_formula_unit": 0.0, "dimensions_of_bonding": 2, "is_polar": false, "nearest_neighbours_Å": {"P–Se": 2.19, "Mn–Se": 2.71}, "neighbours": {"Mn": "6 Se (3 at 2.71 and 3 at 2.72 Å) [MnSe₆ octahedron, angles 84 to 95°]", "P": "3 Se at 2.19 Å and 1 P at 2.22 Å", "Se": "1 P at 2.19 Å and 2 Mn at 2.71 and 2.72 Å"}, "shortest_distances_of_other_pairs_Å": {"Mn–Mn": 3.67}, "lowest_mixture_of_other_formulas": [{"formula": "MnSe2", "space_group": "P-3m1", "share_of_atoms": 0.6, "formation_energy_eV_per_atom": -0.685, "structure_is_by_analogy": true}, {"formula": "PSe", "space_group": "P2_1/c", "share_of_atoms": 0.4, "formation_energy_eV_per_atom": -0.082, "structure_is_from": "the Materials Project"}], "energy_above_that_mixture_meV_per_atom": -61}, "measured": ["Measured: band gap 2.5 eV.", "Measured: band gap 2.29 eV (295 K, optical transmission).", "Measured: band gap 2.27 eV (rhombohedral van der Waals layered, optical absorption).", "Measured: optical gap 2.5 eV."], "structure": {"cell": {"a": 6.354, "c": 20.072}, "sites": [["Mn", "6c", 0, 0, 0.1675], ["P", "6c", 0, 0, 0.4446], ["Se", "18f", -0.0009, 0.3351, 0.2512]], "relaxed_in": "r²SCAN+rVV10", "before_relaxation": {"source": "a calculated one from the Materials Project", "space_group": "R-3", "cell": {"a": 6.4, "c": 20.716}, "sites": [["Mn", "6c", 0, 0, 0.1676], ["P", "6c", 0, 0, 0.4464], ["Se", "18f", 0.0017, 0.3378, 0.2488]]}}, "notes_on_the_results": {"notes": ["Through its 6 Se, Mn shares edges with 3 Mn, and corners with 6 P. Through its 3 Se, P shares corners with 6 Mn.", "The strongest bonds, judged by their lengths, form layers, and the shortest contact between those is Se–Se at 3.91 Å.", "The formation energy is relative to antiferromagnetic δ-Mn (lower in r²SCAN+rVV10 than its usual form), black P (measured enthalpies usually start from red P or else from white P, which lies higher) and trigonal Se.", "The MnSe₂ in the mixture lies 50 meV per atom below a measured form, which is in space group Pa-3 (COD 1010097).", "Another structure of this formula, one built by analogy with a form of MnPS₃, in space group C2/m, lies 2 meV per atom above the crystal, which counts as a tie, and its volume is about 2% larger.", "The relaxed crystal is itself among the listed phases, one from the Materials Project, and the Materials Project or the COD lists a sample in its space group.", "The band gap is indirect, from a point near k = (0.31, −0.16, 0.21) to a point near k = (0.33, 0.33, 0.1). The least direct gap lies at a point near k = (0.65, −0.32, 0.59). Here k is in the reciprocal axes of the conventional cell."]}, "run_times": {"relaxation_and_ground_state": ["r²SCAN+rVV10 single point, 4 runs (10 atoms, spin-polarised): from 10 s (50 k-points) to 28 s (98 k-points, light settings) on 4 vCPUs, summing to 72 s.", "r²SCAN+rVV10 single point, 8 runs (spin-polarised): from 6 s (10 atoms, 200 k-points) to 14 s (20 atoms, 64 k-points, light settings) on 16 vCPUs (AMD EPYC), summing to 71 s.", "r²SCAN+rVV10 relaxation, 5 runs (10 atoms, spin-polarised): from 8 s (98 k-points, 2 steps) to 15 s (81 k-points, 8 steps) on 16 vCPUs (AMD EPYC), summing to 60 s.", "r²SCAN+rVV10 single point with band energies, 3 runs (10 atoms, 196 k-points, spin-polarised): from 14 s to 22 s (both of those: bands at 45 k-points) on 16 vCPUs (AMD EPYC), summing to 58 s.", "Together these used 55 vCPU-minutes."]}}